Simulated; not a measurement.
{"material": "amorphous SiO₂/largely crystalline HfO₂ with an oxide layer of 75% Mg and 25% Pr", "family": "dipole layers between amorphous silica and largely crystalline hafnia", "design": {"dopant": "Mg", "codopant": "Pr", "share": 25}, "added_cations_1e14_per_cm2": {"Mg": 5.44, "Pr": 1.81}, "method": "Learned potentials made this structure. NEP89 quenched the two films, and PET-MAD relaxed them, and then, with every mass set to 25 u, melted the middle of the stack at 5000 K, held it at 3200 K for 4.5 ps, cooled it to 1400 K in 9 ps and then to 100 K, and relaxed it. r²SCAN in our DFT code at 500 eV (PAW, Γ point, dipole correction) then relaxed it for up to 12 steps, towards 0.12 eV/Å. Atoms tagged 0 stayed where the potentials put them, and those tagged 2 moved as one body. The undoped stacks' and crystalline oxides' values were calculated beforehand in our DFT code, with the same PAW files. A threshold shift is the vacuum step of a blank, which is the same stack with a layer of HfO₂, less this stack's. The learned potential is poor for open 4f shells, so it melted La in place of Pr, and only the DFT relaxation tells the two apart. There Pr is trivalent, with its 4f electrons held in the core, so their levels are left out of the gap.", "check_against_measurements": "This method missed its check: for six elements, differences between mean shifts were 0.32 V off, where 0.25 was allowed and predicting no change gives 0.44. That supports a large change's direction, and not its size. The other quantities are unchecked. No measured shift was compared for Pr.", "limits": "There is no silicon channel, gate metal or fixed charge, and the layer was put at the interface by hand. The potentials have no explicit long-range electrostatics. PET-MAD's energies favour large dipoles more than r²SCAN's do, so it probably exaggerates differences between layers. The slab's free faces can set its gap. The melt's height is fixed by an assumed volume for each oxide, which the added thickness mostly repeats.", "note": "This is one small glass. Its step scatters from glass to glass by 0.6 to 1.2 V, depending on the layer, so only the mean of many is a prediction. A state's shares are as our DFT code divides it among the atoms, and another division would give other shares.", "caution": "Some of these results are doubtful; see the notes after them.", "zero_of_the_shifts": "The blank only adds HfO₂ to HfO₂, which should shift nothing, yet its vacuum step lies 0.26 ± 0.05 V from that of the stack with no layer, for an unknown cause. So the zero of these shifts is unsure by about that much, and those from the blank were mostly more negative than the measured ones.", "threshold_shift_of_all_cells_V": {"mean": -0.412, "standard_error": 0.072, "cells": 128, "mean_from_the_stack_with_no_layer": -0.147}, "r2SCAN": {"vacuum_step_hafnia_less_silica_eV": -1.075, "slab_gap_eV": 4.095, "highest_filled_state_shares": {"O": 0.95, "Si": 0.03, "Hf": 0.0, "Mg": 0.01, "Pr": 0.0}, "lowest_empty_state_shares": {"O": 0.4, "Si": 0.0, "Hf": 0.6, "Mg": 0.0, "Pr": 0.0}, "threshold_shift_V": -0.518, "largest_force_left_eV_per_angstrom": 0.16, "dopants": {"Mg": {"effective_coordination_number": 3.9, "oxygen_bond_angstrom": 2.004, "share_of_its_oxygens_on_Si": 0.7, "share_of_its_oxygens_on_Hf": 0.35}, "Pr": {"effective_coordination_number": 5.66, "oxygen_bond_angstrom": 2.448, "share_of_its_oxygens_on_Si": 0.25, "share_of_its_oxygens_on_Hf": 0.83}}, "Si_O_Si_bridges": 39, "oxygens_on_one_Si": 18, "O_O_bonds": 0}, "structure_from_the_learned_potentials": {"cell_angstrom": [10.5, 10.5, 28.0], "elements": "O O O Si O Si O Si O O O Si Si O Si O Si O O Si O O O Si Si O O O Si Si O Si O Si O Si O Si O Si O O Si O Si O O O O Si O O O O O O O O O O Si O Si O Si O O O O O Si O O O O O Hf O Hf Hf Hf Hf O O O O Hf O O Hf O O Hf O O Hf O O Hf O O O Hf O O O O Hf O Hf Hf O O O Hf O Hf O Hf O Hf O O Hf O O O O O O O O O O Hf Hf O Hf O Hf O O Hf O Mg O O O Mg Mg Mg Mg O O O Mg Pr Pr O O O", "tags": "00010110010111000001011011011100011010101001101101001010110000110101000111112111221121212222221222112111212122122211121211122221211211212212211211111111111111111", "positions_angstrom": [[5.747, 2.725, 7.584], [1.735, 3.892, 5.615], [0.318, 4.396, 7.762], [6.077, 3.157, 9.127], [6.294, 5.914, 7.444], [3.397, 3.851, 10.724], [2.079, 4.053, 9.796], [0.259, 4.372, 6.134], [9.318, 0.576, 5.354], [6.131, 4.945, 11.757], [5.131, 6.697, 5.348], [9.699, 9.853, 10.83], [0.761, 4.891, 9.267], [8.968, 1.664, 14.272], [8.843, 1.992, 6.014], [10.344, 5.91, 5.731], [7.461, 5.685, 8.546], [9.013, 8.357, 5.994], [1.593, 8.544, 7.718], [6.55, 9.115, 10.939], [6.5, 4.325, 5.393], [5.754, 8.939, 9.516], [10.08, 10.095, 12.365], [5.953, 2.95, 5.995], [1.495, 8.077, 9.302], [6.124, 7.712, 11.766], [3.918, 0.04, 8.58], [10.003, 4.531, 10.192], [2.304, 5.916, 12.805], [4.285, 8.978, 8.871], [9.634, 3.344, 5.524], [9.035, 6.769, 6.196], [1.346, 0.962, 8.386], [2.932, 2.104, 13.199], [3.701, 0.651, 13.408], [6.416, 5.857, 5.815], [0.329, 8.91, 10.094], [2.049, 9.017, 6.235], [6.704, 2.143, 10.203], [10.226, 0.905, 8.417], [7.322, 6.451, 9.932], [4.352, 7.884, 7.687], [3.193, 3.701, 6.343], [1.184, 6.489, 9.297], [6.96, 6.251, 11.53], [0.735, 9.336, 5.378], [3.047, 8.484, 9.864], [3.408, 4.951, 11.911], [9.304, 1.963, 7.583], [3.428, 10.026, 14.55], [8.743, 6.346, 7.768], [9.842, 10.011, 7.69], [0.884, 5.24, 12.979], [4.4, 3.028, 5.43], [8.157, 9.309, 10.714], [3.531, 5.275, 6.824], [4.69, 3.801, 9.707], [3.477, 2.421, 11.602], [7.236, 1.981, 5.679], [2.794, 10.474, 6.343], [9.833, 9.723, 6.09], [7.792, 6.409, 5.24], [8.181, 2.96, 13.667], [8.827, 3.324, 12.232], [3.943, 6.858, 6.451], [9.709, 0.846, 9.975], [7.516, 4.09, 8.863], [8.302, 6.388, 12.446], [2.828, 7.73, 5.637], [3.059, 2.506, 7.466], [2.815, 0.906, 7.695], [5.739, 10.19, 11.771], [2.188, 2.506, 19.04], [3.593, 3.238, 14.116], [2.404, 7.326, 12.099], [3.923, 8.601, 13.97], [0.484, 5.646, 22.329], [3.85, 7.928, 16.993], [9.104, 4.103, 16.676], [0.328, 1.836, 18.531], [2.234, 8.31, 21.225], [7.482, 5.647, 22.329], [9.553, 9.645, 15.445], [8.997, 0.563, 18.355], [7.484, 6.899, 20.746], [5.636, 8.182, 19.004], [9.233, 8.31, 21.228], [6.045, 0.636, 17.953], [7.481, 4.175, 20.942], [5.73, 3.059, 21.232], [0.482, 9.425, 20.942], [9.231, 4.499, 22.757], [7.484, 0.394, 22.335], [7.481, 1.648, 20.754], [7.365, 3.171, 17.126], [0.483, 0.393, 22.336], [5.737, 9.747, 22.757], [2.233, 4.497, 22.759], [4.503, 6.907, 15.213], [3.628, 10.284, 18.377], [7.485, 9.428, 20.938], [5.837, 5.656, 18.745], [7.382, 6.997, 18.58], [6.578, 2.693, 13.441], [5.728, 1.691, 22.708], [9.347, 7.784, 19.032], [2.231, 6.939, 22.697], [0.726, 6.681, 18.574], [5.732, 6.942, 22.699], [3.981, 5.646, 22.328], [4.077, 1.693, 18.593], [3.979, 4.173, 20.939], [9.231, 9.745, 22.76], [9.234, 1.689, 22.708], [10.471, 0.413, 14.128], [2.282, 8.054, 19.07], [5.543, 9.343, 17.244], [2.23, 1.687, 22.71], [9.546, 9.359, 17.391], [5.73, 4.501, 22.754], [2.326, 9.357, 17.197], [5.697, 2.872, 19.185], [8.589, 4.228, 14.723], [2.23, 3.056, 21.234], [0.482, 6.898, 20.744], [3.983, 6.899, 20.744], [2.235, 9.744, 22.755], [0.093, 5.35, 17.208], [9.235, 6.94, 22.701], [7.592, 8.734, 17.459], [0.674, 8.051, 17.08], [0.482, 1.646, 20.752], [2.367, 5.478, 18.552], [4.163, 10.283, 15.959], [9.231, 3.058, 21.233], [4.015, 6.577, 18.586], [3.98, 1.648, 20.752], [5.735, 8.31, 21.225], [9.232, 3.059, 19.084], [3.985, 0.394, 22.335], [3.987, 9.426, 20.941], [4.049, 2.864, 17.036], [7.469, 1.861, 18.62], [0.483, 4.173, 20.942], [5.615, 4.127, 17.452], [4.301, 5.503, 16.699], [6.072, 8.177, 15.609], [0.842, 0.039, 17.813], [3.989, 8.364, 12.032], [9.752, 5.047, 12.103], [5.245, 4.273, 13.373], [8.629, 2.995, 10.351], [7.997, 5.916, 16.994], [1.855, 9.986, 15.08], [1.376, 1.801, 13.488], [5.82, 1.584, 11.947], [2.375, 4.154, 16.172], [7.873, 6.935, 14.801], [5.946, 5.815, 14.424], [2.97, 5.926, 14.33], [0.164, 2.723, 16.746]]}, "structure_after_r2SCAN": {"cell_angstrom": [10.5, 10.5, 28.0], "elements": "O O O Si O Si O Si O O O Si Si O Si O Si O O Si O O O Si Si O O O Si Si O Si O Si O Si O Si O Si O O Si O Si O O O O Si O O O O O O O O O O Si O Si O Si O O O O O Si O O O O O Hf O Hf Hf Hf Hf O O O O Hf O O Hf O O Hf O O Hf O O Hf O O O Hf O O O O Hf O Hf Hf O O O Hf O Hf O Hf O Hf O O Hf O O O O O O O O O O Hf Hf O Hf O Hf O O Hf O Mg O O O Mg Mg Mg Mg O O O Mg Pr Pr O O O", "tags": "00010110010111000001011011011100011010101001101101001010110000110101000111112111221121212222221222112111212122122211121211122221211211212212211211111111111111111", "positions_angstrom": [[5.747, 2.725, 7.584], [1.735, 3.892, 5.615], [0.318, 4.396, 7.762], [6.066, 3.214, 9.115], [6.294, 5.914, 7.444], [3.454, 4.136, 10.538], [2.136, 4.221, 9.613], [0.259, 4.372, 6.134], [9.318, 0.576, 5.354], [6.286, 4.863, 11.744], [5.131, 6.697, 5.348], [9.661, 9.836, 10.722], [0.715, 4.919, 9.248], [9.235, 1.639, 14.374], [8.843, 1.992, 6.014], [10.344, 5.91, 5.731], [7.461, 5.685, 8.546], [9.013, 8.357, 5.994], [1.593, 8.544, 7.718], [6.68, 9.057, 11.06], [6.5, 4.325, 5.393], [5.572, 8.955, 9.808], [10.039, 10.125, 12.238], [5.953, 2.95, 5.995], [1.428, 8.069, 9.27], [6.313, 7.641, 11.86], [3.918, 0.04, 8.58], [10.036, 4.473, 10.229], [2.248, 5.924, 12.73], [4.257, 8.971, 8.897], [9.634, 3.344, 5.524], [9.035, 6.769, 6.196], [1.346, 0.962, 8.386], [3.056, 2.275, 12.911], [3.958, 0.856, 12.962], [6.416, 5.857, 5.815], [0.363, 9.0, 10.023], [2.049, 9.017, 6.235], [6.619, 2.19, 10.209], [10.226, 0.905, 8.417], [7.308, 6.451, 9.916], [4.352, 7.884, 7.687], [3.193, 3.701, 6.343], [1.03, 6.527, 9.252], [7.108, 6.191, 11.534], [0.735, 9.336, 5.378], [3.002, 8.384, 9.839], [3.44, 5.4, 11.577], [9.304, 1.963, 7.583], [3.686, 10.118, 14.01], [8.743, 6.346, 7.768], [9.842, 10.011, 7.69], [1.102, 4.888, 13.054], [4.4, 3.028, 5.43], [8.23, 9.116, 10.496], [3.531, 5.275, 6.824], [4.761, 4.075, 9.559], [3.419, 2.726, 11.359], [7.236, 1.981, 5.679], [2.794, 10.474, 6.343], [9.833, 9.723, 6.09], [7.792, 6.409, 5.24], [8.431, 2.86, 13.662], [8.967, 3.038, 12.154], [3.943, 6.858, 6.451], [9.648, 0.854, 9.936], [7.516, 4.09, 8.863], [8.518, 6.308, 12.341], [2.828, 7.73, 5.637], [3.059, 2.506, 7.466], [2.815, 0.906, 7.695], [6.44, 10.258, 12.023], [2.537, 2.712, 18.598], [3.764, 3.379, 13.84], [1.881, 7.34, 12.108], [4.111, 8.682, 13.402], [0.834, 5.885, 21.89], [4.177, 8.125, 16.573], [9.485, 4.324, 16.371], [0.683, 2.022, 18.098], [2.585, 8.55, 20.785], [7.833, 5.886, 21.89], [9.776, 9.506, 15.061], [9.351, 0.76, 17.967], [7.834, 7.138, 20.306], [5.959, 8.421, 18.566], [9.583, 8.549, 20.788], [6.386, 0.877, 17.453], [7.832, 4.414, 20.502], [6.08, 3.298, 20.792], [0.832, 9.664, 20.502], [9.582, 4.738, 22.317], [7.835, 0.633, 21.896], [7.831, 1.887, 20.314], [7.703, 3.416, 16.721], [0.833, 0.632, 21.896], [6.088, 9.986, 22.317], [2.583, 4.736, 22.32], [4.808, 7.085, 14.826], [3.988, 10.511, 17.861], [7.836, 9.667, 20.499], [6.194, 5.89, 18.326], [7.703, 7.231, 18.17], [6.814, 2.657, 13.577], [6.078, 1.93, 22.268], [9.685, 8.042, 18.612], [2.582, 7.178, 22.258], [1.09, 6.909, 18.178], [6.083, 7.181, 22.26], [4.332, 5.886, 21.888], [4.431, 1.919, 18.149], [4.33, 4.412, 20.5], [9.581, 9.984, 22.32], [9.585, 1.928, 22.268], [10.708, 0.413, 13.891], [2.632, 8.3, 18.64], [5.84, 9.587, 16.786], [2.581, 1.926, 22.271], [9.866, 9.519, 17.03], [6.081, 4.74, 22.314], [2.658, 9.558, 16.716], [6.052, 3.092, 18.75], [8.978, 4.256, 14.42], [2.581, 3.295, 20.795], [0.833, 7.137, 20.305], [4.334, 7.138, 20.304], [2.586, 9.984, 22.315], [0.496, 5.588, 16.791], [9.586, 7.179, 22.262], [7.89, 8.931, 17.014], [1.023, 8.261, 16.69], [0.833, 1.886, 20.313], [2.703, 5.706, 18.208], [4.416, 10.388, 15.423], [9.581, 3.298, 20.794], [4.356, 6.804, 18.175], [4.33, 1.887, 20.313], [6.086, 8.55, 20.786], [9.585, 3.297, 18.61], [4.335, 0.633, 21.895], [4.338, 9.666, 20.501], [4.411, 3.075, 16.61], [7.802, 2.073, 18.171], [0.833, 4.412, 20.503], [5.948, 4.362, 17.029], [4.59, 5.719, 16.35], [6.318, 8.446, 15.133], [1.156, 0.292, 17.199], [3.686, 7.858, 11.688], [9.867, 4.809, 12.246], [5.62, 4.24, 13.463], [8.627, 2.957, 10.289], [8.417, 6.171, 16.615], [2.122, 10.043, 14.585], [1.544, 1.834, 13.221], [6.062, 1.569, 12.066], [2.631, 4.381, 15.866], [8.196, 7.296, 14.518], [6.265, 5.913, 14.282], [3.166, 6.1, 14.09], [0.58, 2.984, 16.37]]}, "notes_on_the_results": {"known_limit": "Where our DFT code holds a lanthanide's 4f shell in the core, it uses pslibrary's PAW files with an added f projector. That projector was set by agreement with VASP, so a repeat in VASP isn't wholly independent. "}, "run_times": ["melt and quench of 2 cells with the learned potential PET-MAD, 64 runs (161 atoms): 2,188 to 4,863 s each on 4 vCPUs (AMD EPYC, Intel Xeon).", "r²SCAN relaxation in our DFT code, 128 runs (161 atoms): 121 to 919 s each on 16 vCPUs (AMD EPYC, Intel Xeon).", "HSE06 single point in our DFT code, 4 runs (161 atoms): 596 to 662 s each on 16 vCPUs (AMD EPYC)."]}